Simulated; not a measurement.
{"formula": "Fr4CdBi2", "space_group": "R-3m", "property": "Bader charges", "method": {"name": "r²SCAN+rVV10, with Bader's analysis of the density", "program": "our DFT code", "known_error": "In our tests on over 100 crystals, our DFT code's and VASP's mean charges of an element differed by 0.01 e in the median, and by about 0.3 e at most, in perchlorates, where our DFT code's match a calculation with all the electrons."}, "notes": ["A Bader charge is not an oxidation state: in a salt it's usually smaller, and in an alloy it also counts how the atoms share the space.", "Our own script averages the atoms' charges, and gives any maximum of the density on a bond between two like atoms of a non-metal or metalloid to those atoms.", "The values leave out spin–orbit coupling.", "The remaining notes are on the crystal's structure and ground state.", "Nearly all the compounds of Fr from which the hull is built are copies of like elements' compounds, so a missing competing phase is likelier than usual.", "The ground state's two gaps alone don't show whether spin–orbit coupling has inverted the bands.", "Without spin–orbit coupling, the gap in r²SCAN+rVV10 of a compound of Pb, Bi or Po can be far wider than the real one, as it is in PbTe and Bi₂Te₃.", "With spin–orbit coupling a gap in r²SCAN+rVV10 is usually too narrow, unless the bands are inverted, so it needn't be nearer the real one than the gap without."], "values": {"mean_charges_e": {"Fr": 0.67, "Cd": -0.17, "Bi": -1.25}, "mean_basin_volumes_Å3": {"Fr": 53.0, "Cd": 38.4, "Bi": 67.8}}, "structure": {"cell": {"a": 6.665, "c": 31.821}, "sites": [["Fr", "6c", 0, 0, 0.2082], ["Fr", "6c", 0, 0, 0.3747], ["Cd", "3a", 0, 0, 0], ["Bi", "6c", 0, 0, 0.0858]], "relaxed_in": "r²SCAN+rVV10", "starting_structure": "a guess, made by putting other elements into another crystal's structure, with its cell estimated from like compounds, by learned potentials and a fit to DFT's volumes"}, "ground_state": {"method": "r²SCAN+rVV10", "program": "our DFT code", "energy_above_hull_meV_per_atom": 0, "magnetic_order": "none"}, "notes_on_the_results": {"notes": ["The basins leave out 5% of the cell, where the density is under 0.001 electrons per bohr³."]}, "run_times": {"this_property": ["Our DFT code, r²SCAN+rVV10 single point with Bader charges (7 atoms, 108 k-points): 47 s on 4 vCPUs (Intel Xeon)."]}}